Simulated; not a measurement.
{"formula": "BaCaO2", "space_group": "Pnma", "property": "point defect", "of": {"defect": "interstitial Ca"}, "method": {"name": "HSE06 supercell at one k-point, with the atoms held where r²SCAN left them after a search in PBEsol, and corrected for its size", "program": "VASP 6.6.1, with our DFT code for the band gap and the permittivities, and pydefect 0.10.1 for the correction"}, "notes": ["Charges from +2 to 0 were calculated, in a supercell of 64 atoms whose images lie 9.7 Å apart. There, at one mean-value k-point, away from Γ, VASP relaxed six defect structures with PBEsol, and then, with r²SCAN, the best at each charge that the defect held. A relaxation stops, often at its first step in the second functional, once it is predicted to gain under 4 meV more in the first or 8 meV in the second, and that gain is counted. One that runs out of steps may have up to 50 meV left. The size correction (after Kumagai and Oba) uses a static permittivity of 15.0 to 18.8 by axis.", "Only its likeliest places were calculated, so a lower one may have been missed. Only the nearest neighbours are listed, so longer bonds may be left out.", "The remaining notes are on the crystal's structure and ground state.", "The gap in r²SCAN is typically 20 to 30% too narrow, by our tests."], "caution": "Some of these results are doubtful; see the notes after them.", "values": {"host_band_gap_eV": 4.27, "stable_charges": null, "transition_levels": [{"charges": "+2/+1", "above_valence_band_eV": null, "below_conduction_band_eV": null}, {"charges": "+1/0", "above_valence_band_eV": null, "below_conduction_band_eV": null}]}, "structure": {"cell": {"a": 6.256, "b": 3.713, "c": 12.127}, "sites": [["Ba", "4c", 0.0896, 0.25, 0.1421], ["Ca", "4c", 0.413, 0.25, 0.8926], ["O", "4c", 0.1561, 0.25, 0.752], ["O", "4c", 0.2158, 0.25, 0.4817]], "relaxed_in": "r²SCAN", "starting_structure": "a calculated one from the Materials Project"}, "ground_state": {"method": "r²SCAN", "program": "our DFT code", "energy_above_hull_meV_per_atom": 59, "magnetic_order": "none"}, "notes_on_the_results": {"notes": ["VASP then ran HSE06 on two of the defect's structures and on the perfect cell, with the atoms held. Those are the states that were stable in r²SCAN or might become so, and the hybrid hasn't tested any other charge. The valence-band top is the perfect cell's highest level, moved by r²SCAN's step from its k-point to the true top, and the gap of 4.3 eV is HSE06's by our DFT code.", "As the Fermi level rises through the gap, the defect's charge seems to go from +2 to +1, then 0. (+2/+1) isn't settled: at a charge of +1, the search for a trapped electron found only one that has at most a quarter of its orbital on any one atom, and whose depth this method can't give. Such a carrier can still be a small polaron that one atom shares with its neighbours. By r²SCAN or r²SCAN+rVV10, with the self-interaction taken out, most that we examined had over two thirds of their orbital on seven atoms. (+1/0) isn't settled: at a charge of +1, the search for a trapped electron found only one that has at most a quarter of its orbital on any one atom, and whose depth this method can't give. It isn't known whether the defect can turn negative.", "Counting from the valence-band top, the study from r²SCAN's energies, in the same gap, has (+2/+1) not settled; (+1/0) not settled. Not all of that study's levels are settled.", "At a charge of +2, it has 4 O at 2.23 Å and 1 Ca at 2.61 Å.", "In HSE06 some of the charge is in a band at a charge of +1, so that state is left out.", "These further numbers aren't settled. A state at a charge of +1 isn't counted, since some of the charge is in a band. If it is counted, then by HSE06's own states, at +2 and +1, (+2/+1) lies 0.27 eV below the conduction-band bottom. The energy of an electron in a wide orbital depends on the cell. At its one k-point, the perfect crystal's lowest empty level lies 0.30 eV above the conduction-band bottom, and the electron gains up to 0.12 eV by exchange with itself.", "HSE06 often makes so wide a gap too narrow, by a few tenths of an eV or, in the widest, by over 2 eV, so levels may lie further from one edge or both than is given, and one just inside the true gap may be missed."], "on_the_method": {"known_error": "This sort of defect wasn't checked systematically, but donors' levels deeper than 0.1 eV were 0.3 eV from measured ones on average, and anion vacancies' 0.5 eV."}}, "run_times": {"this_property": ["Our DFT code, r²SCAN single point (16 atoms, 30 k-points): 11 s on 4 vCPUs (AMD EPYC).", "Our DFT code, HSE06 single point with band energies (16 atoms, 30 k-points, bands at 1 k-point): 40 s on 16 vCPUs (AMD EPYC).", "Our DFT code, r²SCAN single point with band energies (16 atoms, 64 k-points, bands at 4 k-points): 14 s on 4 vCPUs (AMD EPYC).", "Our DFT code, r²SCAN DFPT Γ-point phonons, permittivity and Born charges with their ground state (16 atoms, 30 k-points, further k-points of its own for the field's response): 34 s on 16 vCPUs (AMD EPYC).", "pydefect, finite-size charge corrections, 16 runs: 2 to 6 s each on 4 vCPUs (AMD EPYC), summing to 50 s.", "Its runs, timed or not, include those on the perfect crystal, and the semilocal search for the defect's structures."]}}